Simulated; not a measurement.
{"step": "CH2NCH2* → CH2NCH* + H*", "face": "δ-Ni₂Si(100)", "about": "Part of a network of reactions for the thermal atomic layer deposition of Ni2Si on itself. The slab was cut from the crystal at rev-vdW-DF2's lattice (a = 5.016, b = 3.715, c = 7.040 Å), and is 6.9 Å thick, with its lowest 44% of atoms held and Ni outermost. In rev-vdW-DF2 it had the lowest surface energy, by only 1 to 3%, of 57 endings of 9 low-index faces that aren't polar, each in its smallest cell, at chemical potentials midway between those of the film's equilibria with its two neighbouring solids. In rev-vdW-DF2's tests of this slab with Cl, CO and an adatom, a finer k-mesh than the energies' moved an energy of adsorption by up to 0.007 eV (0.5%), a wider cell (where the site was the same) by 0.009 eV (0.7%), and more held layers by 0.07 eV (5.0%), where the percentages are of those energies' mean size. The film is taken to be this form of the crystal, though it may grow in another, or be amorphous.", "method": "Plane-wave PAW DFT in our DFT code. rev-vdW-DF2 made the structures and vibrations, from starts that learned potentials proposed, and r²SCAN+rVV10, optB88-vdW and RPBE are single points on those structures. optB88-vdW is close kin to rev-vdW-DF2, so their agreement shows little, and RPBE has no dispersion, so it binds large fragments too weakly. A star marks what is adsorbed. Each fragment is alone in its cell on a clean face, where a film that grows is crowded and rough. Energies are electronic, with no zero-point energy unless they say so. The slab is Ni48Si24, with its lowest 32 atoms held, in a cell of 1.05 nm² by 22.5 Å, with a dipole correction. Its k-mesh is 2×2 shifted for structures and 3×3 for energies, which are extrapolated from a Gaussian smearing of 0.2 eV. Each energy had a search for lower electronic states. rev-vdW-DF2's also tested for a magnet, and the other methods have spin only where it found one. Wavenumbers are with the slab held still, so by the reduced mass the stretch of a bond to one of its atoms is too low, by up to about half where that atom is much the lighter. Reactants and products are each at their lowest found, and apart, from runs that aren't among those timed here. Atoms count as bonded within 1.22 times the sum of their covalent radii plus 0.1 Å, and hollows of different stacking aren't told apart.", "search": "The learned potential PET-MAD began 18 scans and 40 guesses with the bonds half made, and refined the lowest, which it also tried at 24 other places. Another learned potential climbed from 32 copies of the lowest tops. DFT tried 3 of the lowest paths, and a lower one may exist. Moves between sites and conformers are taken to be faster than the step. One calculator jumped between all these structures, which is the likely cause of any warning on its trajectory's energy.", "known_errors": ["Against 15 barriers of small molecules on Ru, Rh, Ir and NiAl, derived from measurements (three are those of functionals that match molecular beams, one of them RPBE), the mean absolute error was 0.41 eV (46% of the mean size) in rev-vdW-DF2, 0.50 (55%) in r²SCAN+rVV10, 0.35 (39%) in optB88-vdW and 0.16 (18%) in RPBE. On average rev-vdW-DF2 put the 7 from the gas 0.56 eV (77%) too low, the 5 splittings on the surface 0.29 eV (31%) too low and the 3 recombinations 0.28 eV (22%) too high. In rev-vdW-DF2, 29 differences between them of over 0.2 eV (0.87 on average) were 58% off, and 86% had the right sign. So rev-vdW-DF2 missed our pass mark (0.2 eV and 25%, with differences under 50% off and 85% right in sign). RPBE met it. Trends between faces are barely tested. No measured case had a halogen, a precursor or a large ligand, or was on Mo or a silicide.", "A random 162 steps were searched again on PET-MAD alone, about three times as hard and from another seed. In rev-vdW-DF2 its top was over 0.1 eV lower (about 14% of a typical barrier) in 24, and that much higher in 11. Only 10 of the lower ones were converged saddles that lead to the products, and those were at most 0.5 eV lower.", "As a test of the program alone, VASP made r²SCAN+rVV10 single points on the same structures for 1099 steps of smaller fragments without spin. Its barriers differed from our DFT code's by a mean 0.004 eV (0.6% of their mean size), and by at most 0.03."], "outcome": "The top is a saddle that was converged on DFT's forces, with a negative curvature along its mode. DFT relaxations from its two sides gave the structures before and after it. Those could stop at 0.05 eV/Å, so either may be a shelf and no true minimum.", "top_above_the_reactants_eV": {"rev-vdW-DF2": 0.84, "r²SCAN+rVV10": 0.79, "optB88-vdW": 0.91, "RPBE": 0.93, "range": "0.14 eV, 16% of their mean size (0.12 eV without RPBE)"}, "reaction_energy_eV": {"rev-vdW-DF2": 0.42, "r²SCAN+rVV10": 0.42, "optB88-vdW": 0.43, "RPBE": 0.29, "range": "0.14 eV, 36% of their mean size (0.01 eV without RPBE)", "signs": "agree"}, "rates": {"about": "By transition-state theory, at kT/h over the highest in free energy of the top and the two sides, with no tunnelling, diffusion or count of equivalent paths. Where two fragments meet, a constant is per site, and is to be multiplied by both coverages. The adsorbate's atoms vibrate harmonically on a rigid slab, with imaginary modes and those under 50 cm⁻¹ raised to that, which understates the entropy of what is loosely bound.", "°C": [200, 300, 400], "forward": {"rev-vdW-DF2_zero_point_change_to_the_top_eV": -0.16, "rev-vdW-DF2_prefactor_over_the_top_at_300_°C_per_s": "9.4e+12", "log10_rate_constant_per_s": {"rev-vdW-DF2": [5.7, 7.0, 8.0], "r²SCAN+rVV10": [6.1, 7.4, 8.3], "optB88-vdW": [4.9, 6.4, 7.4], "RPBE": [4.7, 6.2, 7.3], "range": [1.4, 1.2, 1.0], "range_without_RPBE": [1.2, 1.0, 0.9]}}, "backward": {"rev-vdW-DF2_zero_point_change_to_the_top_eV": -0.01, "rev-vdW-DF2_prefactor_over_the_top_at_300_°C_per_s": "1.9e+12", "log10_rate_constant_per_s": {"rev-vdW-DF2": [7.8, 8.6, 9.2], "r²SCAN+rVV10": [8.3, 9.0, 9.5], "optB88-vdW": [7.2, 8.1, 8.7], "RPBE": [5.6, 6.7, 7.6], "range": [2.7, 2.3, 1.9], "range_without_RPBE": [1.1, 0.9, 0.8]}}}, "in_rev-vdW-DF2": {"apart": {"CH2NCH2*": "C to 1 Ni (×2); N to 1 Ni", "CH2NCH*": "C to 1 Ni (×2)", "H*": "H to 2 Ni"}, "along_the_path": {"before": {"eV_against_the_top_on_the_structures_mesh": -0.86, "parting_C5–H6_Å": 1.1, "bonded": "C to 1 Ni (×2); N to 1 Ni"}, "top": {"eV_against_the_top_on_the_structures_mesh": 0.0, "parting_C5–H6_Å": 1.91, "bonded": "C to 1 Ni; N to 1 Ni; C to 2 Ni; H to 1 Ni"}, "after": {"eV_against_the_top_on_the_structures_mesh": -0.31, "parting_C5–H6_Å": 2.55, "bonded": "C to 1 Ni; N to 1 Ni; C to 2 Ni; H to 2 Ni"}}, "at_the_top": {"bonds_to_the_slab_Å": {"C1–Ni(s)": [2.06], "N4–Ni(s)": [1.98], "C5–Ni(s)": [1.94, 2.16], "H6–Ni(s)": [1.49]}, "own_bonds_Å": {"C1–H2": 1.1, "C1–H3": 1.1, "C1–N4": 1.39, "N4–C5": 1.33, "C5–H7": 1.1}, "bader_charge_e": -0.47, "bader_charges_e": {"C1": 0.26, "H2": 0.04, "H3": 0.06, "N4": -1.12, "C5": 0.32, "H6": -0.1, "H7": 0.07}, "work_function_eV": {"clean": 4.95, "with_it": 4.82}, "d_band_centre_of_the_bonded_atoms_when_clean_eV": -1.43, "largest_move_of_a_slab_atom_Å": 0.61, "wavenumbers_cm-1": "413i 138 160 246 282 346 370 484 540 645 792 898 1012 1118 1168 1370 1399 1846 2907 2999 3009", "structure_Å": "C1 0.00 0.00 1.49; H2 1.06 -0.30 1.57; H3 -0.25 0.92 2.03; N4 -0.91 -1.02 1.73; C5 -0.79 -2.29 1.34; H6 1.01 -2.90 1.45; H7 -1.42 -3.00 1.90; Ni(s) -0.31 0.85 -0.36; Ni(s) -2.01 -1.02 0.08; Ni(s) 0.43 -3.14 0.10"}}, "run_times": ["a search for a fragment's poses with the learned potential PET-MAD (79 atoms): 508 s on 16 vCPUs (AMD EPYC).", "a search for a step's saddles with the learned potential PET-MAD (79 atoms): 494 s on 16 vCPUs (AMD EPYC).", "rev-vdW-DF2 search for a saddle and its ends in our DFT code, with the learned potential PET-MAD choosing the steps (79 atoms): 600 s on 16 vCPUs (AMD EPYC).", "rev-vdW-DF2 relaxation of a slab in our DFT code (72 atoms): 23 s on 16 vCPUs (AMD EPYC).", "rev-vdW-DF2 single point on a slab in our DFT code, with a search for lower electronic states, 3 runs (72 to 79 atoms): 21 to 258 s each on 16 vCPUs (AMD EPYC).", "r²SCAN+rVV10 single point on a slab in our DFT code, with a search for lower electronic states, 2 runs (72 to 79 atoms): 89 to 208 s each on 16 vCPUs (AMD EPYC).", "optB88-vdW single point on a slab in our DFT code, with a search for lower electronic states, 2 runs (72 to 79 atoms): 32 to 42 s each on 16 vCPUs (AMD EPYC).", "RPBE single point on a slab in our DFT code, with a search for lower electronic states, 2 runs (72 to 79 atoms): 26 to 54 s each on 16 vCPUs (AMD EPYC, Intel Xeon).", "searches for saddles and their ends with a learned potential, and not DFT (79 atoms): 7 s on one shared H100.", "rev-vdW-DF2 force constants of an adsorbate by finite differences in our DFT code, 2 runs (79 atoms): 264 to 460 s each on 16 vCPUs (AMD EPYC)."]}